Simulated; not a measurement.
{"conductor": "Ir (fcc)", "grain_boundary": "asymmetric 35.4° boundary (1 -4 1)/(-11 -4 5) (Σ27)", "guest": "O", "series": ["One O atom in each repeat of the asymmetric 35.4° boundary (1 -4 1)/(-11 -4 5) (Σ27) of Ir (fcc)"], "method_of_the_energies": "Plane-wave PAW DFT in our DFT code, at 0 K, without vibrations or spin–orbit coupling. The periodic cell has 200 atoms, and two boundaries about 15 Å apart, which an inversion makes alike. r²SCAN relaxed its atoms (to 0.015 eV/Å, on a coarser mesh, and without the program's test for saddles) and its third vector. The energies are single points on a mesh of 22 k-points in the whole zone, in a single layer along the normal, with a Gaussian smearing of 0.15 eV extrapolated to none, and with the search for lower electronic states on. Those in PBEsol and RPBE are on r²SCAN's structures, scaled evenly to each method's own bulk volume. The plane waves fade out smoothly around 570 eV in r²SCAN, 510 eV in PBEsol and 510 eV in RPBE. The segregation energy is the cost of moving the guest to the boundary from the perfect crystal, so a negative one favours the boundary. In the perfect crystal the guest has the lowest of 4 forms that r²SCAN relaxed, in holes that a learned potential proposed or in an atom's place. That cell is fixed, and has 144 sites and 70 k-points. Any of the host's atoms that are gained or lost count at the bulk's energy. The clean boundary has the same cutoffs and k-points.", "method_of_the_resistance": "Landauer transmission at zero bias between two semi-infinite perfect crystals, from plane-wave PAW DFT in our DFT code, in r²SCAN, PBEsol, LAK (the meta-GGA of Lebeda, Aschebrock and Kümmel) and PBEsol+SOC (with spin–orbit coupling), all on one structure. The junction's potential comes from a slab of 298 atoms, with about 15 Å or more of each crystal, k-points that span 38 Å or more, a Gaussian smearing of 0.1 eV and no search for lower electronic states. Each crystal's potential comes from a bulk run of its own. The plane waves fade out smoothly around 570 eV in r²SCAN, 510 eV in PBEsol, 570 eV in LAK and 510 eV in PBEsol+SOC. The conductance per area, G, is averaged over the electrons' energies at 300 K, with the atoms at rest, and is summed over 50 inequivalent k-points in r²SCAN, on a fixed mesh of 12×8. With G₁ and G₂ the perfect crystals' ballistic conductances, the specific resistance is 1/G − (1/G₁ + 1/G₂)/2, a formula that takes the arriving electrons' directions to be randomised. 1 fΩ m² is 10⁻¹⁵ Ω m². The junction is one boundary of the periodic cell, cut midway to the next on each side, and not relaxed again. The program's second, refined self-consistent run was left out.", "structure_found_by": "The clean boundary is the lowest that r²SCAN relaxed after a search on learned potentials. The learned potential PET-MAD relaxed one O atom in each of 173 of the boundary's holes, which gave 123 unlike sites that lie within 4 Å of its plane and beside a disturbed atom. This series takes that potential's three lowest, and others spread evenly over its ranks. This one was number 1 from the lowest, and r²SCAN relaxed it, with no annealing. The guests repeat with the cell.", "tests": "For three lone O and C atoms at such boundaries in Ru and Cu, finer meshes at the boundary changed the segregation energy by at most 0.025 eV (2.5%). A finer sum over k-points, with 15 Å of each crystal in place of 11, changed the added resistance by at most 3% of itself. Thicker grains weren't tested with a guest. Without one, grains about 1.7 times as thick changed the resistance by 7% in MoSi2, by 4% in Cu and by under 2% in seven other conductors. On 15 ordered grain boundaries in 11 conductors, 25 Å of each crystal in the slab changed the resistance by at most 0.5%. As a second code, SIESTA with TBtrans repeated 21 of our smaller general boundaries and faults in PBEsol, on the same structures and by the same formula. Of those, 9 had guests, and all were drawn at random. Our DFT code's whole resistance differed from SIESTA's by a median 0.9%, and by at most 19%.", "lab_check": "We found no usable measurement of what a known amount of an impurity adds to a boundary's resistance. On elemental metals' clean boundaries this method missed its lab check, as in earlier studies, since real polycrystals resisted up to several times as much. These energies haven't been compared with measurements.", "geometry": {"chosen": "At random, from the boundaries with unlike planes on the two sides that fit a small periodic cell, are turned by over 15° and lie over 10° from a symmetric one, leaving out those near Σ3 to Σ11. It stands for a general boundary, but isn't a draw from a real film's.", "lower grain": {"plane": "(1 -4 1)", "along_x": "[1 0 -1]"}, "upper grain": {"plane": "(-11 -4 5)", "along_x": "[1 -4 -1]"}, "disorientation_deg": 35.4, "that_smallest_equivalent_rotation's_axis_from_the_boundary's_normal_deg": 18, "sigma": 27, "largest_strain_of_either_grain_in_the_plane_percent": 0.0, "r²SCAN_lattice_constants_A": [3.845, 3.845, 3.845]}, "guests_per_nm2": 1.06, "segregation_energy_eV": {"r²SCAN": -2.78, "PBEsol": -2.9, "RPBE": -2.52}, "second_code": {"about": "The segregation energy in eV, from r²SCAN single points without spin in both programs, on the same structures and the same coarser k-points. VASP's cutoff is 600 eV.", "our DFT code": -2.802, "VASP": -2.807, "difference_percent": 0.2}, "resistance": {"r²SCAN": {"specific_resistance_fOhm_m2": 0.657, "conductance_per_fOhm_m2": 0.871, "perfect_crystal's_ballistic_conductance_per_fOhm_m2": {"lower grain": 2.06, "upper grain": 2.02}, "percent_of_channels_reflected": {"lower grain": 57.6, "upper grain": 56.8}, "percent_that_must_reflect_for_want_of_a_channel_at_the_same_wavevector_of_this_cell": {"lower grain": 5.0, "upper grain": 3.0}, "change_in_the_resistance_on_every_other_k_point_percent": 1.1}, "PBEsol": {"specific_resistance_fOhm_m2": 0.64, "conductance_per_fOhm_m2": 0.8867, "perfect_crystal's_ballistic_conductance_per_fOhm_m2": {"lower grain": 2.07, "upper grain": 2.03}, "percent_of_channels_reflected": {"lower grain": 57.1, "upper grain": 56.4}, "percent_that_must_reflect_for_want_of_a_channel_at_the_same_wavevector_of_this_cell": {"lower grain": 5.0, "upper grain": 3.0}, "change_in_the_resistance_on_every_other_k_point_percent": 1.0}, "LAK": {"specific_resistance_fOhm_m2": 0.689, "conductance_per_fOhm_m2": 0.8414, "perfect_crystal's_ballistic_conductance_per_fOhm_m2": {"lower grain": 2.02, "upper grain": 1.98}, "percent_of_channels_reflected": {"lower grain": 58.4, "upper grain": 57.6}, "percent_that_must_reflect_for_want_of_a_channel_at_the_same_wavevector_of_this_cell": {"lower grain": 5.0, "upper grain": 3.0}, "change_in_the_resistance_on_every_other_k_point_percent": 1.3}, "PBEsol+SOC": {"specific_resistance_fOhm_m2": 0.674, "conductance_per_fOhm_m2": 0.8391, "perfect_crystal's_ballistic_conductance_per_fOhm_m2": {"lower grain": 1.94, "upper grain": 1.93}, "percent_of_channels_reflected": {"lower grain": 56.7, "upper grain": 56.4}, "percent_that_must_reflect_for_want_of_a_channel_at_the_same_wavevector_of_this_cell": {"lower grain": 4.0, "upper grain": 3.0}, "change_in_the_resistance_on_every_other_k_point_percent": 0.0}}, "its_range_across_methods_as_percent_of_their_mean": 7.4, "resistivity_that_one_such_boundary_across_a_line_every_10_nm_would_add_uOhm_cm": {"r²SCAN": 6.57, "PBEsol": 6.4, "LAK": 6.89, "PBEsol+SOC": 6.74}, "the_clean_boundary": {"r²SCAN_energy_J_m2": 1.98, "specific_resistance_fOhm_m2": {"r²SCAN": 0.622, "PBEsol": 0.611, "LAK": 0.649, "PBEsol+SOC": 0.649}}, "added_resistance": {"fOhm_m2": {"r²SCAN": 0.035, "PBEsol": 0.03, "LAK": 0.04, "PBEsol+SOC": 0.025}, "as_percent_of_the_clean": {"r²SCAN": 5.6, "PBEsol": 4.9, "LAK": 6.2, "PBEsol+SOC": 3.9}, "agreement": "Every method has the resistance rise.", "fOhm_m2_on_every_other_k_point": {"r²SCAN": 0.032, "PBEsol": 0.029, "LAK": 0.037, "PBEsol+SOC": 0.024}}, "the_boundary": {"about": "In r²SCAN, against the perfect crystal with as many atoms. An atom is disturbed if its dozen or so nearest neighbours lie, as a root mean square, over 0.27 Å from their places on either side. Those counts, the distances and the holes are of the host's atoms alone. A guest's neighbours reach to 1.25 times its shortest bond to another element, allowing for the atoms' sizes.", "guests": [{"height_over_the_boundary's_plane_A": 0.5, "neighbours_A": [["Ir", 2.02], ["Ir", 2.02], ["Ir", 2.13], ["Ir", 2.23]], "Voronoi_volume_A3": 13.6, "Bader_charge_e": -0.93}], "the_guest_in_the_bulk": {"sort": "in an atom's place", "neighbours_A": [["Ir", 1.98], ["Ir", 1.98], ["Ir", 1.98]], "Voronoi_volume_A3": 13.6, "Bader_charge_e": -0.85}, "farthest_that_a_host_atom_moved_A": 0.34, "with_the_guests": {"repeat's_area_A2": 94.1, "excess_volume_A3_per_A2": 0.45, "disturbed_atoms_per_nm2": 39.3, "thickness_of_their_layer_A": 6.6, "change_in_pairs_within_3.28_A_per_nm2": {"Ir–Ir": -27.6}, "shortest_distances_A": {"Ir–Ir": {"here": 2.47, "in_the_bulk": 2.72}}, "roomiest_hole's_distance_to_its_atoms_A": {"here": 2.26, "in_the_bulk": 1.92}}, "clean": {"repeat's_area_A2": 94.1, "excess_volume_A3_per_A2": 0.39, "disturbed_atoms_per_nm2": 39.3, "thickness_of_their_layer_A": 6.6, "change_in_pairs_within_3.28_A_per_nm2": {"Ir–Ir": -24.4}, "shortest_distances_A": {"Ir–Ir": {"here": 2.48, "in_the_bulk": 2.72}}, "roomiest_hole's_distance_to_its_atoms_A": {"here": 2.18, "in_the_bulk": 1.92}}}, "structure": {"repeat_in_the_plane_A": [[8.1564, 0.0, 0.0], [2.7188, 11.5349, 0.0]], "lower_crystal": {"fills_the_heights_below_A": 0.0, "vectors_A": [[-2.7188, 0.0, 0.0], [0.0, -11.5349, 0.0], [1.3594, -4.4858, 0.4531]], "atoms_A": [["Ir", 0.68, 2.243, -0.227]]}, "atoms_between_A": [["Ir", 10.217, 9.29, 0.253], ["Ir", 7.481, 9.306, 0.259], ["Ir", 4.763, 9.303, 0.271], ["Ir", 6.118, 4.794, 0.627], ["Ir", 8.823, 4.812, 0.672], ["Ir", 3.406, 4.81, 0.678], ["Ir", 2.021, 0.311, 1.111], ["Ir", 4.757, 0.329, 1.134], ["Ir", 7.479, 0.321, 1.154], ["Ir", 8.836, 7.377, 1.583], ["Ir", 6.114, 7.366, 1.621], ["Ir", 3.399, 7.388, 1.628], ["Ir", 7.453, 2.878, 1.971], ["Ir", 4.763, 2.869, 1.995], ["Ir", 2.029, 2.864, 2.013], ["Ir", 8.88, 9.904, 2.494], ["Ir", 6.095, 9.922, 2.526], ["Ir", 3.425, 9.95, 2.55], ["Ir", 2.014, 5.424, 2.914], ["Ir", 7.462, 5.461, 2.927], ["Ir", 4.763, 5.451, 2.93], ["Ir", 3.356, 0.95, 3.384], ["Ir", 6.156, 0.984, 3.389], ["Ir", 0.687, 0.961, 3.452], ["Ir", 7.504, 8.008, 3.859], ["Ir", 2.024, 7.988, 3.903], ["Ir", 4.741, 8.041, 3.972], ["Ir", 8.755, 3.515, 4.187], ["Ir", 3.423, 3.51, 4.221], ["Ir", 6.118, 3.513, 4.292], ["Ir", 7.522, 10.591, 4.618], ["Ir", 10.248, 10.603, 4.787], ["Ir", 4.747, 10.713, 4.931], ["Ir", 3.382, 6.09, 5.089], ["Ir", 8.813, 6.058, 5.203], ["Ir", 6.096, 6.051, 5.225], ["Ir", 4.747, 1.621, 5.516], ["Ir", 7.494, 1.624, 5.685], ["Ir", 6.246, 8.83, 6.086], ["Ir", 1.895, 3.793, 6.269], ["Ir", 3.107, 8.475, 6.286], ["Ir", 4.826, 4.028, 6.545], ["Ir", 7.438, 4.183, 6.574], ["Ir", 8.793, 9.618, 6.701], ["Ir", 1.782, 1.26, 6.863], ["Ir", 6.713, 11.196, 6.944], ["O", 5.926, 7.15, 7.157], ["Ir", 9.115, 7.207, 7.496], ["Ir", 3.107, 5.687, 7.545], ["Ir", 4.521, 10.172, 7.743], ["Ir", 7.698, 0.161, 7.852], ["Ir", 5.475, 1.697, 8.036], ["Ir", 3.164, 3.119, 8.36], ["Ir", 9.074, 4.653, 8.523], ["Ir", 6.934, 6.078, 8.539], ["Ir", 4.477, 7.651, 8.636], ["Ir", 2.266, 9.161, 8.787], ["Ir", 8.184, 10.644, 9.005], ["Ir", 3.173, 0.619, 9.173], ["Ir", 0.909, 2.043, 9.292], ["Ir", 6.84, 3.59, 9.391], ["Ir", 4.59, 5.07, 9.565], ["Ir", 2.266, 6.609, 9.789], ["Ir", 8.147, 8.084, 9.875], ["Ir", 5.912, 9.552, 10.023], ["Ir", 3.64, 11.047, 10.159], ["Ir", 6.819, 1.034, 10.302], ["Ir", 4.585, 2.513, 10.521], ["Ir", 2.291, 4.005, 10.702], ["Ir", 8.175, 5.541, 10.846], ["Ir", 5.927, 7.008, 10.926], ["Ir", 3.654, 8.49, 11.071], ["Ir", 9.536, 9.992, 11.247], ["Ir", 7.274, 11.484, 11.395], ["Ir", 2.281, 1.442, 11.576], ["Ir", 8.167, 2.938, 11.688], ["Ir", 5.913, 4.442, 11.842], ["Ir", 3.658, 5.935, 12.0], ["Ir", 9.534, 7.444, 12.185], ["Ir", 7.264, 8.934, 12.294], ["Ir", 4.998, 10.418, 12.447], ["Ir", 8.178, 0.377, 12.601], ["Ir", 5.929, 1.869, 12.756], ["Ir", 3.657, 3.365, 12.918], ["Ir", 1.387, 4.861, 13.078], ["Ir", 7.273, 6.367, 13.225], ["Ir", 5.007, 7.861, 13.351], ["Ir", 2.742, 9.358, 13.518], ["Ir", 8.635, 10.846, 13.666], ["Ir", 3.642, 0.812, 13.815], ["Ir", 1.369, 2.309, 13.968], ["Ir", 7.282, 3.798, 14.136], ["Ir", 5.016, 5.285, 14.264], ["Ir", 2.739, 6.793, 14.401], ["Ir", 8.63, 8.295, 14.583], ["Ir", 6.369, 9.782, 14.727], ["Ir", 4.106, 11.269, 14.856], ["Ir", 7.275, 1.239, 15.029], ["Ir", 5.02, 2.723, 15.18], ["Ir", 2.752, 4.216, 15.33]], "upper_crystal": {"fills_the_heights_above_A": 15.404, "vectors_A": [[8.1564, 0.0, 0.0], [2.7188, 11.5349, 0.0], [-2.2657, 1.4953, 0.151]], "atoms_A": [["Ir", 2.744, 4.226, 15.328]]}}, "run_times": ["relaxations of the guest in the boundary's holes, on the learned potential PET-MAD (200 atoms): 585 s on 32 vCPUs (Intel Xeon).", "r²SCAN relaxation of the boundary with its guest, in our DFT code (200 atoms): 22 s on one H100.", "r²SCAN relaxation of the clean boundary, in our DFT code (198 atoms): 70 s on 32 vCPUs (AMD EPYC).", "relaxations of the guest in the perfect crystal's holes, on the learned potential PET-MAD (145 atoms): 149 s on 32 vCPUs (AMD EPYC).", "r²SCAN relaxation of the guest in the perfect crystal, in our DFT code, 4 runs (144 to 145 atoms): 18 to 30 s each on one H200.", "r²SCAN single point of the perfect supercell, in our DFT code, 2 runs (144 atoms): 12 to 70 s each on one H200.", "r²SCAN single point of the guest in the perfect crystal, in our DFT code (144 atoms): 111 s on one H200.", "PBEsol relaxation of the bulk, in our DFT code (1 atoms): 6 s on 16 vCPUs (AMD EPYC).", "PBEsol single point of the guest in the perfect crystal, in our DFT code (144 atoms): 69 s on one H200.", "PBEsol single point of the perfect supercell, in our DFT code (144 atoms): 47 s on one H200.", "RPBE relaxation of the bulk, in our DFT code (1 atoms): 9 s on 16 vCPUs (AMD EPYC).", "RPBE single point of the guest in the perfect crystal, in our DFT code (144 atoms): 69 s on one H200.", "RPBE single point of the perfect supercell, in our DFT code (144 atoms): 40 s on one H200.", "r²SCAN single point of the bicrystal with its guests, in our DFT code (200 atoms): 88 s on one H100.", "r²SCAN single points of the grains' perfect crystals, in our DFT code (1 atoms): 15 s on one H200.", "PBEsol single point of the bicrystal with its guests, in our DFT code (200 atoms): 38 s on one H100.", "PBEsol single points of the grains' perfect crystals, in our DFT code (1 atoms): 12 s on one H100.", "RPBE single point of the bicrystal with its guests, in our DFT code (200 atoms): 44 s on one H100.", "RPBE single points of the grains' perfect crystals, in our DFT code (1 atoms): 11 s on one H100.", "r²SCAN single point of the bicrystal, in our DFT code (198 atoms): 78 s on one H200.", "PBEsol single point of the bicrystal, in our DFT code (198 atoms): 35 s on one H100.", "RPBE single point of the bicrystal, in our DFT code (198 atoms): 37 s on one H100.", "r²SCAN transmission in our DFT code, 2 runs (297 to 298 atoms): 262 to 267 s each on one H100.", "PBEsol transmission in our DFT code, 2 runs (297 to 298 atoms): 224 to 238 s each on one H100.", "LAK transmission in our DFT code, 2 runs (297 to 298 atoms): 265 to 284 s each on one H100.", "transmission in our DFT code, with no result as it ran out of memory, 2 runs: 172 to 229 s each on one H100.", "PBEsol+SOC transmission in our DFT code, in which at least one calculation stopped for want of memory, 2 runs: 6 to 10 s each on 32 vCPUs (AMD EPYC, Intel Xeon).", "PBEsol+SOC transmission in our DFT code, 2 runs (297 to 298 atoms): 2,487 to 2,532 s each on one H100.", "r²SCAN relaxation of the boundary with its guests taken out again, in our DFT code (198 atoms): 18 s on one H100."]}